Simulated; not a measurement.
{"formula": "Sc3Au2Sn3", "space_group": "P-62m", "property": "Mössbauer parameters", "of": {"nucleus": "119Sn"}, "method": {"name": "r²SCAN", "program": "dft", "known_error": "In our tests its isomer shifts missed 27 measured ones by 0.12 mm/s on average, and its splittings were typically a quarter off, and too large for tin(II)."}, "notes": ["The parameters are for atoms at rest. Velocities are for the γ ray of 23.87 keV. The splitting has the sign of eQVzz, for the excited level's tabulated quadrupole moment Q of −132 mb (Stone, IAEA, INDC(NDS)-0833, 2021).", "The isomer shift is against CaSnO₃ or SnO₂, from the density at the nucleus by a straight line that is fitted to the measured shifts of 27 sites. How well it ranks similar crystals hasn't been tested.", "Spin–orbit coupling is left out, which can move the gradients at and beside Au and Sn. In our tests it moved some heavy elements' by next to nothing, and Bi's in Bi₂Se₃ by over half."], "values": {"sites": {"Sn": {"isomer_shift_mm_per_s": 1.98, "quadrupole_splitting_mm_per_s": 0.75, "Vzz_1e21_V_per_m2": -8.91, "asymmetry": 0.3, "Vzz_axis": "at right angles to c"}}}, "structure": {"cell": {"a": 7.636, "c": 3.378}, "sites": [["Sc", "3f", 0.38, 0, 0], ["Au", "2d", "1/3", "2/3", 0.5], ["Sn", "3g", 0.7455, 0, 0.5]], "relaxed_in": "r²SCAN", "starting_structure": "a calculated one from the Alexandria database"}, "ground_state": {"method": "r²SCAN", "program": "dft", "energy_above_hull_meV_per_atom": 123, "magnetic_order": "none"}, "notes_on_the_results": {"notes": ["By Löwdin's projections, Sn's valence shell holds 1.49 s and 3.05 p electrons, of which the p orbital along the axis of Vzz holds 1.11 electrons, and the two across it 0.97 each on average. These counts move charge from anions to cations, so they compare only between sites with like neighbours, and to about 0.03 electron. In our tests an imbalance of under 0.2 electron followed the gradient poorly. In a few test crystals an s electron was worth about +3.6 mm/s of shift, and a p electron −0.4."]}, "run_times": {"this_property": ["r²SCAN single point with electric field gradients (8 atoms, 2,904 k-points): 17 s on 16 vCPUs (AMD EPYC).", "r²SCAN single point with electric field gradients (8 atoms, 1,539 k-points): 28 s on 4 vCPUs (AMD EPYC).", "r²SCAN single point (8 atoms, 735 k-points): 20 s on 4 vCPUs (AMD EPYC).", "Together these used 7.7 vCPU-minutes."]}}